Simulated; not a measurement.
{"series": "Ions by the loss of X from Sn(SMe)X3, in the gas", "what_changes": "the ligand X", "about": "These values are gathered from the members' own records, and the series may have further members that aren't given here. A pair of members is compared in the methods that have both. The methods disagree on it if two put it in opposite orders, each by more than any stated margin, and it's otherwise too close to tell if one is within that margin. Signs are counted likewise. A percentage is null where the mean size is within the margin. Agreement between methods doesn't show that they're right.", "quantities": [{"quantity": "the threshold at 0 K of dissociative attachment, with the electron on what is lost, in eV", "methods_and_checks": ["A threshold is the least energy that an electron has to bring for the parts at rest, with no barrier or resonance calculated, and a negative one means that the step gives out energy. Single points in PySCF, in a triple-zeta basis with diffuse functions (quadruple zeta for CCSD(T)), on ωB97X-D3(BJ) structures, with a shared spin–orbit shift and, unless the value is vertical, zero-point energy. A member may never have been made. Each ion has the lowest form that any start reached. Other isomers weren't searched for, and may lie lower. Thresholds of attachment aren't checked against measurements."], "members": [{"member": "e⁻ + SnH3(SMe) → SnH2(SMe) + H⁻ (X = H)", "ωB97M-V": 2.32, "PBE0-D3(BJ)": 2.37, "r²SCAN-D4": 2.25, "B2GP-PLYP-D3(BJ)": 2.49, "CCSD(T)": 2.38}, {"member": "e⁻ + SnMe3(SMe) → SnMe2(SMe) + CH3⁻ (X = Me)", "ωB97M-V": 2.85, "PBE0-D3(BJ)": 2.85, "r²SCAN-D4": 2.7, "B2GP-PLYP-D3(BJ)": 2.87, "CCSD(T)": 2.86}, {"member": "e⁻ + SnCl3(SMe) → SnCl2(SMe) + Cl⁻ (X = Cl)", "ωB97M-V": 0.01, "PBE0-D3(BJ)": -0.02, "r²SCAN-D4": -0.1, "B2GP-PLYP-D3(BJ)": 0.0, "CCSD(T)": 0.08}], "agreement": {"margin": 0.05, "all methods": {"on_each_member's_sign": {"agree": 2, "disagree": 1}, "on_each_pair's_order": {"agree": 3, "disagree": 0}}, "PBE0-D3(BJ) against ωB97M-V": {"on_each_member's_sign": {"agree": 2, "disagree": 0, "too_close_to_tell": 1}, "on_each_pair's_order": {"agree": 3, "disagree": 0}, "mean_difference": 0.00667, "mean_absolute_difference_as_percent_of_the_mean_size": 1.5, "mean_absolute_difference_in_changes_between_members_as_percent_of_their_mean_size": 2.8}, "r²SCAN-D4 against ωB97M-V": {"on_each_member's_sign": {"agree": 2, "disagree": 0, "too_close_to_tell": 1}, "on_each_pair's_order": {"agree": 3, "disagree": 0}, "mean_difference": -0.11, "mean_absolute_difference_as_percent_of_the_mean_size": 6.4, "mean_absolute_difference_in_changes_between_members_as_percent_of_their_mean_size": 2.8}, "B2GP-PLYP-D3(BJ) against ωB97M-V": {"on_each_member's_sign": {"agree": 2, "disagree": 0, "too_close_to_tell": 1}, "on_each_pair's_order": {"agree": 3, "disagree": 0}, "mean_difference": 0.06, "mean_absolute_difference_as_percent_of_the_mean_size": 3.9, "mean_absolute_difference_in_changes_between_members_as_percent_of_their_mean_size": 6.3}, "CCSD(T) against ωB97M-V": {"on_each_member's_sign": {"agree": 2, "disagree": 0, "too_close_to_tell": 1}, "on_each_pair's_order": {"agree": 3, "disagree": 0}, "mean_difference": 0.0467, "mean_absolute_difference_as_percent_of_the_mean_size": 2.7, "mean_absolute_difference_in_changes_between_members_as_percent_of_their_mean_size": 2.1}}}, {"quantity": "the threshold at 0 K of dissociative ionisation, in eV", "methods_and_checks": ["A threshold is the least energy that an electron has to bring for the parts at rest, with no barrier or resonance calculated, and a negative one means that the step gives out energy. Single points in PySCF, in a triple-zeta basis with diffuse functions (quadruple zeta for CCSD(T)), on ωB97X-D3(BJ) structures, with a shared spin–orbit shift and, unless the value is vertical, zero-point energy. A member may never have been made. Each ion has the lowest form that any start reached. Other isomers weren't searched for, and may lie lower. The check that follows covers only the members that are marked as within it. On 16 measured thresholds of dissociative ionisation (of halomethanes, three hydrides and three carbonyls), ωB97M-V is off by a mean of 0.25 eV (2.1%), which passes the limit of 3% that was set beforehand, as do its trends."], "members": [{"member": "e⁻ + SnH3(SMe) → SnH2(SMe)⁺ + H + 2 e⁻ (X = H)", "ωB97M-V": 10.1, "PBE0-D3(BJ)": 9.97, "r²SCAN-D4": 10.03, "B2GP-PLYP-D3(BJ)": 9.97, "CCSD(T)": 10.12}, {"member": "e⁻ + SnMe3(SMe) → SnMe2(SMe)⁺ + CH3 + 2 e⁻ (X = Me)", "ωB97M-V": 9.22, "PBE0-D3(BJ)": 9.08, "r²SCAN-D4": 8.95, "B2GP-PLYP-D3(BJ)": 9.1, "CCSD(T)": 9.26}, {"member": "e⁻ + SnCl3(SMe) → SnCl2(SMe)⁺ + Cl + 2 e⁻ (X = Cl)", "ωB97M-V": 11.45, "PBE0-D3(BJ)": 11.37, "r²SCAN-D4": 11.41, "B2GP-PLYP-D3(BJ)": 11.36, "CCSD(T)": 11.45}], "agreement": {"margin": 0.05, "all methods": {"on_each_member's_sign": {"agree": 3, "disagree": 0}, "on_each_pair's_order": {"agree": 3, "disagree": 0}}, "PBE0-D3(BJ) against ωB97M-V": {"on_each_member's_sign": {"agree": 3, "disagree": 0}, "on_each_pair's_order": {"agree": 3, "disagree": 0}, "mean_difference": -0.117, "mean_absolute_difference_as_percent_of_the_mean_size": 1.1, "mean_absolute_difference_in_changes_between_members_as_percent_of_their_mean_size": 2.7}, "r²SCAN-D4 against ωB97M-V": {"on_each_member's_sign": {"agree": 3, "disagree": 0}, "on_each_pair's_order": {"agree": 3, "disagree": 0}, "mean_difference": -0.127, "mean_absolute_difference_as_percent_of_the_mean_size": 1.2, "mean_absolute_difference_in_changes_between_members_as_percent_of_their_mean_size": 10.3}, "B2GP-PLYP-D3(BJ) against ωB97M-V": {"on_each_member's_sign": {"agree": 3, "disagree": 0}, "on_each_pair's_order": {"agree": 3, "disagree": 0}, "mean_difference": -0.113, "mean_absolute_difference_as_percent_of_the_mean_size": 1.1, "mean_absolute_difference_in_changes_between_members_as_percent_of_their_mean_size": 1.8}, "CCSD(T) against ωB97M-V": {"on_each_member's_sign": {"agree": 3, "disagree": 0}, "on_each_pair's_order": {"agree": 3, "disagree": 0}, "mean_difference": 0.02, "mean_absolute_difference_as_percent_of_the_mean_size": 0.2, "mean_absolute_difference_in_changes_between_members_as_percent_of_their_mean_size": 1.8}}}, {"quantity": "the threshold at 0 K of dissociative attachment, with the electron on what remains, in eV", "methods_and_checks": ["A threshold is the least energy that an electron has to bring for the parts at rest, with no barrier or resonance calculated, and a negative one means that the step gives out energy. Single points in PySCF, in a triple-zeta basis with diffuse functions (quadruple zeta for CCSD(T)), on ωB97X-D3(BJ) structures, with a shared spin–orbit shift and, unless the value is vertical, zero-point energy. A member may never have been made. Each ion has the lowest form that any start reached. Other isomers weren't searched for, and may lie lower. Thresholds of attachment aren't checked against measurements."], "members": [{"member": "e⁻ + SnH3(SMe) → SnH2(SMe)⁻ + H (X = H)", "ωB97M-V": 0.84, "PBE0-D3(BJ)": 0.78, "r²SCAN-D4": 0.77, "B2GP-PLYP-D3(BJ)": 0.78, "CCSD(T)": 0.81}, {"member": "e⁻ + SnMe3(SMe) → SnMe2(SMe)⁻ + CH3 (X = Me)", "ωB97M-V": 0.86, "PBE0-D3(BJ)": 0.86, "r²SCAN-D4": 0.63, "B2GP-PLYP-D3(BJ)": 0.79, "CCSD(T)": 0.81}, {"member": "e⁻ + SnCl3(SMe) → SnCl2(SMe)⁻ + Cl (X = Cl)", "ωB97M-V": -0.04, "PBE0-D3(BJ)": -0.01, "r²SCAN-D4": 0.0, "B2GP-PLYP-D3(BJ)": -0.13, "CCSD(T)": -0.07}], "agreement": {"margin": 0.05, "all methods": {"on_each_member's_sign": {"agree": 2, "disagree": 0, "too_close_to_tell": 1}, "on_each_pair's_order": {"agree": 2, "disagree": 1}}, "PBE0-D3(BJ) against ωB97M-V": {"on_each_member's_sign": {"agree": 2, "disagree": 0, "too_close_to_tell": 1}, "on_each_pair's_order": {"agree": 2, "disagree": 0, "too_close_to_tell": 1}, "mean_difference": -0.01, "mean_absolute_difference_as_percent_of_the_mean_size": 5.2, "mean_absolute_difference_in_changes_between_members_as_percent_of_their_mean_size": 10.0}, "r²SCAN-D4 against ωB97M-V": {"on_each_member's_sign": {"agree": 2, "disagree": 0, "too_close_to_tell": 1}, "on_each_pair's_order": {"agree": 2, "disagree": 0, "too_close_to_tell": 1}, "mean_difference": -0.0867, "mean_absolute_difference_as_percent_of_the_mean_size": 19.5, "mean_absolute_difference_in_changes_between_members_as_percent_of_their_mean_size": 30.0}, "B2GP-PLYP-D3(BJ) against ωB97M-V": {"on_each_member's_sign": {"agree": 2, "disagree": 0, "too_close_to_tell": 1}, "on_each_pair's_order": {"agree": 2, "disagree": 0, "too_close_to_tell": 1}, "mean_difference": -0.0733, "mean_absolute_difference_as_percent_of_the_mean_size": 12.6, "mean_absolute_difference_in_changes_between_members_as_percent_of_their_mean_size": 3.3}, "CCSD(T) against ωB97M-V": {"on_each_member's_sign": {"agree": 2, "disagree": 0, "too_close_to_tell": 1}, "on_each_pair's_order": {"agree": 2, "disagree": 0, "too_close_to_tell": 1}, "mean_difference": -0.0367, "mean_absolute_difference_as_percent_of_the_mean_size": 6.3, "mean_absolute_difference_in_changes_between_members_as_percent_of_their_mean_size": 2.2}}}]}